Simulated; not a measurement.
{"formula": "EuSc3(BO3)4", "space_group": "C2/c", "property": "band gap and magnetic moments under pressure", "method": {"name": "r²SCAN, from cells of slightly less and more volume with the shape and atoms relaxed, at 0 K", "program": "dft", "known_error": "In our tests of r²SCAN on nine mostly stiff crystals without moments, the gap's dE/d ln V was on average 1.0 eV from the measured one and its dE/dP 7 meV per GPa, though a soft crystal's error per GPa can be many times that, and those tests say nothing of a magnet's slopes."}, "notes": ["The remaining notes are on the crystal's structure and ground state.", "r²SCAN puts Eu's filled 4f levels too high, which narrows the gap of a compound of divalent Eu or closes it, and its volume can be 5% too small. It also binds trivalent Eu too weakly, by about 0.6 eV for each Eu atom beyond its usual error, in our test against measurement.", "Beside the open 4f shell of trivalent Ce, Eu or Yb, the gap in r²SCAN usually opens at the 4f levels, and was 4 to 8 times too narrow in our tests on five oxides.", "r²SCAN can choose the wrong magnetic order, or give one to a crystal that really has none."], "caution": "Some of these results are doubtful; see the notes after them.", "values": {"gap_slope_with_pressure_meV_per_GPa": 26.6, "gap_slope_with_log_volume_eV": -3.83, "least_direct_gap_slope_with_log_volume_eV": -4.1, "log_moment_slope_with_log_volume": 0.26, "hydrostatic_bulk_modulus_GPa": 144}, "structure": {"cell": {"a": 7.599, "b": 9.876, "c": 12.04, "beta": 105.32}, "sites": [["Eu", "4e", 0, 0.0421, 0.25], ["Sc", "4e", 0, 0.5703, 0.25], ["Sc", "8f", 0.0479, 0.2493, 0.5272], ["B", "8f", 0.2023, 0.3026, 0.2253], ["B", "8f", 0.2422, 0.0239, 0.9977], ["O", "8f", 0.065, 0.2382, 0.1465], ["O", "8f", 0.0928, 0.0869, 0.9263], ["O", "8f", 0.1171, 0.4036, 0.932], ["O", "8f", 0.1665, 0.2787, 0.7057], ["O", "8f", 0.2095, 0.4401, 0.2412], ["O", "8f", 0.2526, 0.3847, 0.5051]], "relaxed_in": "r²SCAN", "starting_structure": "a measured one from the Crystallography Open Database"}, "ground_state": {"method": "r²SCAN", "program": "dft", "energy_above_hull_meV_per_atom": 11, "band_gap_eV": 0.27, "magnetic_order": "ferromagnetic", "kind_of_order_is_decided_in_this_method": false}, "notes_on_the_results": {"notes": ["With 1% less and more volume (steps of 0.01 in ln V), and the shape and atoms relaxed, in the same magnetic order, the pressure changes by +1.46 and −1.41 GPa, which is a bulk modulus of 144 GPa. Each 1% of volume changes a by 0.54%, b by 0.12% and c by 0.42%, and the angles too.", "The r²SCAN gap changes by +40 meV when squeezed and by −37 meV when stretched, so dE/d ln V is −3.83 eV and dE/dP is 26.6 meV per GPa.", "The least direct gap changes by +43 meV when squeezed and by −39 meV when stretched, so its dE/d ln V is −4.10 eV and its dE/dP is 28.5 meV per GPa.", "The integral of the spin density's size, which is 0.32 μB per atom, changes by −0.25% when squeezed and by +0.28% when stretched, so d ln m/d ln V is 0.26. The net moment doesn't change.", "In this method a strain lowers the structure's energy, so it is mechanically unstable, and these results are for it with its symmetry kept.", "The remaining notes are on the crystal's structure and ground state.", "Its Eu has a moment of about 6 μB, which marks it as trivalent, or nearly so. The real trivalent ion has no moment in its ground state, since its orbital moment, which is left out here, cancels its spin. r²SCAN also puts its one empty majority-spin 4f level at or just above the Fermi level, which closes any real gap or makes it far too narrow.", "The magnetic order is undecided, since the lowest states are too close to rank with confidence."]}, "run_times": {"this_property": ["r²SCAN relaxation in a fixed cell, 7 runs (40 atoms, 96 k-points, spin-polarised): from 45 s (1 step) to 2.6 min (5 steps) on 16 vCPUs (AMD EPYC), summing to 12 min.", "r²SCAN single point with band energies, 3 runs (40 atoms, 96 k-points, spin-polarised): from 74 s (bands at 104 k-points) to 85 s (bands at 117 k-points) on 16 vCPUs (AMD EPYC), summing to 3.9 min.", "Together these used 4.3 vCPU-hours."]}}